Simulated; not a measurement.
{"series": "MoHCp(CO)3* + O* → MoH(cyclo[CCHCHCHCH])(CO)3* + OH* (Cp is cyclopentadienyl, C5H5) on Mo(110)", "what_changes": "the layer that covers the face", "about": "These values are gathered from the members' own records, and the series may have further members that aren't given here. A pair of members is compared in the methods that have both. The methods disagree on it if two put it in opposite orders, each by more than any stated margin, and it's otherwise too close to tell if one is within that margin. Signs are counted likewise. A percentage is null where the mean size is within the margin. Agreement between methods doesn't show that they're right.", "quantities": [{"quantity": "the top above the reactants, in eV", "methods_and_checks": ["Plane-wave PAW DFT. rev-vdW-DF2 made the structures and vibrations, from starts that learned potentials proposed, and r²SCAN+rVV10, optB88-vdW and RPBE are single points on those structures. optB88-vdW is close kin to rev-vdW-DF2, so their agreement shows little. RPBE has no dispersion, so it binds large fragments too weakly, to the slab and to each other. A star marks what is adsorbed. Energies are electronic, with no zero-point energy unless they say so. PET-MAD ran with D3 dispersion. A covered cell keeps its whole layer, and no barrier to getting through that is counted. Against 15 barriers of small molecules on Ru, Rh, Ir and NiAl, derived from measurements (three are those of functionals that match molecular beams, one of them RPBE), the mean absolute error was 0.41 eV (46% of the mean size) in rev-vdW-DF2, 0.50 (55%) in r²SCAN+rVV10, 0.35 (39%) in optB88-vdW and 0.16 (18%) in RPBE. On average rev-vdW-DF2 put the 7 from the gas 0.56 eV (77%) too low, the 5 splittings on the surface 0.29 eV (31%) too low and the 3 recombinations 0.28 eV (22%) too high. In rev-vdW-DF2, 29 differences between them of over 0.2 eV (0.87 on average) were 58% off, and 86% had the right sign. So rev-vdW-DF2 missed our pass mark (0.2 eV and 25%, with differences under 50% off and 85% right in sign). RPBE met it. Trends between faces are barely tested. No measured case had a halogen, a precursor or a large ligand, or was on Mo or a silicide. That check is of clean faces. Among spectators only two values were checked, water's binding among O on Ru and CO's barrier to burning among O on Rh (with 0.44 of a layer, against the measured 0.5), and the mean absolute error was 0.18 eV (20% of the mean size) in rev-vdW-DF2, 0.33 (37%) in r²SCAN+rVV10, 0.18 (21%) in optB88-vdW and 0.27 (30%) in RPBE. These are too few for a pass."], "members": [{"member": "none", "rev-vdW-DF2": 3.01, "r²SCAN+rVV10": 3.17, "optB88-vdW": 3.06, "RPBE": 3.11}, {"member": "O*, 20 in the cell, or 11.4 a nm²", "note": "Its own record lists doubts. ", "rev-vdW-DF2": 2.44, "r²SCAN+rVV10": 2.55, "optB88-vdW": 2.46, "RPBE": 2.79}], "agreement": {"margin": 0.05, "all methods but RPBE": {"on_each_member's_sign": {"agree": 2, "disagree": 0}, "on_each_pair's_order": {"agree": 1, "disagree": 0}}, "all methods": {"on_each_member's_sign": {"agree": 2, "disagree": 0}, "on_each_pair's_order": {"agree": 1, "disagree": 0}}, "r²SCAN+rVV10 against rev-vdW-DF2": {"on_each_member's_sign": {"agree": 2, "disagree": 0}, "on_each_pair's_order": {"agree": 1, "disagree": 0}, "mean_difference": 0.135, "mean_absolute_difference_as_percent_of_the_mean_size": 5.0, "mean_absolute_difference_in_changes_between_members_as_percent_of_their_mean_size": 8.8}, "optB88-vdW against rev-vdW-DF2": {"on_each_member's_sign": {"agree": 2, "disagree": 0}, "on_each_pair's_order": {"agree": 1, "disagree": 0}, "mean_difference": 0.035, "mean_absolute_difference_as_percent_of_the_mean_size": 1.3, "mean_absolute_difference_in_changes_between_members_as_percent_of_their_mean_size": 5.3}, "RPBE against rev-vdW-DF2": {"on_each_member's_sign": {"agree": 2, "disagree": 0}, "on_each_pair's_order": {"agree": 1, "disagree": 0}, "mean_difference": 0.225, "mean_absolute_difference_as_percent_of_the_mean_size": 8.3, "mean_absolute_difference_in_changes_between_members_as_percent_of_their_mean_size": 43.9}}}]}